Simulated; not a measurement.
{"formula": "KNiCoCl6", "space_group": "P312", "property": "relaxed structure and formation energy", "method": {"name": "r²SCAN+U+rVV10 (U = 2.4 eV on Ni and 2.3 eV on Co)", "program": "dft", "known_error": "On oxides and halides with a U in our tests, it missed measured formation enthalpies by 0.03 eV per atom and volumes by 2% on average. Its competing phases and elements may have used any of our builds. Put on one zero, their energies agreed within 0.13 meV per atom in nine of ten, but about one magnetic run in fifty ended in another state."}, "notes": ["A learned potential took the relaxation's first steps, and DFT finished it. No distortion of lower symmetry was looked for, except any that an order of spins or orbitals brings, so the crystal may be unstable against one.", "The hull is built from a list of measured and predicted phases of these elements, in the same method. Most of those were relaxed by a learned potential and then loosely by DFT, which in a few left the potential's cell as it was.", "The energies of the metals with a U, and of O₂, F₂ and Cl₂, each have a shift that is fitted to measured formation enthalpies.", "The formation energy is relative to bcc K, Ni's fitted energy, Co's fitted energy and Cl₂'s fitted energy.", "Our list of phases has no other structure of this formula, so none was compared.", "In our tests on five chlorides and bromides, the gap in r²SCAN with a U was up to 1.5 eV too narrow.", "r²SCAN+U+rVV10 can choose the wrong magnetic order, or give one to a crystal that really has none."], "caution": "Some of these results are doubtful; see the notes after them.", "structure": {"cell": {"a": 6.047, "c": 6.899}, "sites": [["K", "1a", 0, 0, 0], ["Ni", "1d", "1/3", "2/3", 0.5], ["Co", "1f", "2/3", "1/3", 0.5], ["Cl", "6l", 0.3721, 0.0151, 0.6905]], "relaxed_in": "r²SCAN+U+rVV10 (U = 2.4 eV on Ni and 2.3 eV on Co)", "before_relaxation": {"source": "a calculated one from the Alexandria database", "space_group": "P312", "cell": {"a": 6.1, "c": 7.056}, "sites": [["K", "1a", 0, 0, 0], ["Ni", "1d", "1/3", "2/3", 0.5], ["Co", "1f", "2/3", "1/3", 0.5], ["Cl", "6l", 0.3765, 0.0159, 0.6837]]}}, "values": {"formation_energy_eV_per_atom": -1.145, "energy_above_hull_meV_per_atom": 76, "band_gap_eV": 2.16, "gap_is_direct": false, "least_direct_gap_eV": 2.23, "density_g_per_cm3": 2.81, "volume_Å3_per_atom": 24.27, "magnetic_order": "ferromagnetic", "kind_of_order_is_decided_in_this_method": false, "net_moment_μB_per_formula_unit": 2.0, "dimensions_of_bonding": 3, "is_polar": false, "nearest_neighbours_Å": {"Co–Cl": 2.27, "Ni–Cl": 2.39, "K–Cl": 3.07}, "neighbours": {"K": "6 Cl at 3.07 Å [KCl₆ octahedron, angles 77 to 105°]", "Ni": "6 Cl at 2.39 Å [NiCl₆ octahedron, angles 81 to 95°]", "Co": "6 Cl at 2.27 Å [CoCl₆ octahedron, angles 86 to 95°]", "Cl": "1 Co at 2.27 Å, 1 Ni at 2.39 Å (Co–Cl–Ni 97°) and 1 K at 3.07 Å"}, "shortest_distances_of_other_pairs_Å": {"Ni–Co": 3.49}, "lowest_mixture_of_other_formulas": [{"formula": "NiCl2", "space_group": "R-3m", "share_of_atoms": 0.333, "formation_energy_eV_per_atom": -1.039, "structure_is_from": "the Materials Project"}, {"formula": "KCoCl3", "space_group": "Pnma", "share_of_atoms": 0.278, "formation_energy_eV_per_atom": -1.556, "structure_is_by_analogy": true}, {"formula": "KCl3", "space_group": "Pnma", "share_of_atoms": 0.222, "formation_energy_eV_per_atom": -1.197, "structure_is_from": "our own calculations"}, {"formula": "CoCl2", "space_group": "R-3m", "share_of_atoms": 0.167, "formation_energy_eV_per_atom": -1.06, "structure_is_from": "the Materials Project"}], "energy_above_that_mixture_meV_per_atom": 76}, "notes_on_the_results": {"notes": ["The lowest orders that were compared lie within 1 meV per magnetic atom of each other, so in this method the crystal would order only below about 10 K, if at all, unless other pairs of spins couple more strongly.", "Through its 6 Cl, Ni shares edges with 3 Co. Through its 6 Cl, Co shares edges with 3 Ni. That count leaves out K.", "The magnetic order is undecided, since the lowest states are too close to rank with confidence.", "Occupations of the d shells' natural orbitals, out of 1 for each spin, with U = 2.3 eV on Co and 2.4 eV on Ni: Ni, majority 1.00 × 5 and minority 1.00 × 3, 0.17 × 2; Co, 1.00 × 2, 0.99, 0.36 × 2 in both spins.", "The band gap runs from the top of the valence bands at a point near k = (0, 0, 0.25) in the majority spin to the bottom of the conduction bands at L in the other. The least direct gap within one spin lies at a point near k = (0.64, −0.32, 0.06). Here k is in the reciprocal axes of the conventional cell."]}, "run_times": {"relaxation_and_ground_state": ["The learned potential PET-OMat, first guess at the structure, which DFT may not use (9 atoms): 9 s on 4 vCPUs (AMD EPYC).", "r²SCAN+U+rVV10 single point, 11 runs (9 atoms): from 6 s (36 k-points, light settings) to 23 s (4×4×4 k-mesh, spin-polarised) on 4 vCPUs (Intel Xeon), summing to 3.4 min.", "r²SCAN+U+rVV10 single point, 6 runs (18 atoms, spin-polarised, light settings): from 9 s (50 k-points) to 31 s (32 k-points) on 16 vCPUs (Intel Xeon), summing to 1.9 min.", "r²SCAN+U+rVV10 search for the lowest filling of the orbitals, 2 runs (9 atoms, spin-polarised, light settings): 91 s (12 k-points) and 3.8 min (3×3×3 k-mesh) on 4 vCPUs (Intel Xeon).", "r²SCAN+U+rVV10 relaxation, 5 runs (spin-polarised): from 11 s (9 atoms, 4×4×4 k-mesh, 4 steps) to 30 s (18 atoms, 96 k-points, 2 steps) on 16 vCPUs, summing to 97 s.", "r²SCAN+U+rVV10 single point with band energies, 3 runs (9 atoms, 192 k-points, spin-polarised): from 26 s (bands at 83 k-points) to 35 s (bands at 76 k-points) on 16 vCPUs (Intel Xeon), summing to 90 s.", "Together these used 1.9 vCPU-hours."]}}